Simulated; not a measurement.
{"formula": "Sm3Ir", "space_group": "Pnma", "property": "plasma frequency and Fermi velocity", "method": {"name": "r²SCAN", "program": "Our DFT code and BoltzTraP2 26.3.1", "known_error": "In our tests on 28 metals, its plasma frequencies missed the measured ones by 13% in the median and were mostly too high, most of all in the magnets Fe and FeSn, at 1.7 and 2.6 times the measured."}, "notes": ["BoltzTraP2 interpolated the bands from 1400 irreducible k-points. The sums over the Fermi surface are at 300 K, without spin–orbit coupling. The plasma frequency is Drude's, unscreened. All electrons are taken to have one mean free path λ, which isn't calculated. Correlations that make electrons heavier are left out.", "These are the figures of the magnetic order that is given, and can change much with that order.", "The remaining notes are on the crystal's structure and ground state.", "Sm is calculated as trivalent, with its 4f electrons held in the core, so their moment and levels are left out. Its PAW file is pslibrary's, regenerated with an added f projector that was set by agreement with VASP.", "The ground state's values with spin–orbit coupling are our DFT code's without it, plus the changes that VASP finds in r²SCAN, since our DFT code can't add it with our PAW files that hold 4f electrons in the core."], "caution": "The crystal's structure or ground state is in some doubt; see the notes after the results.", "values": {"plasma_frequency_eV": 1.89, "rms_fermi_velocity_1e5_m_per_s": 2.04, "resistivity_times_mean_free_path_1e-16_ohm_m2": 30.3, "lowest_plasma_frequency_eV": 1.88, "highest_plasma_frequency_eV": 1.9, "resistivity_times_mean_free_path_along_best_axis_1e-16_ohm_m2": 29.8, "resistivity_times_mean_free_path_along_worst_axis_1e-16_ohm_m2": 31.1, "spin_polarisation_of_current_percent": 4}, "structure": {"cell": {"a": 7.28, "b": 9.674, "c": 6.478}, "sites": [["Sm", "4c", 0.0377, 0.25, 0.1402], ["Sm", "8d", 0.1724, 0.0655, 0.6755], ["Ir", "4c", 0.3815, 0.25, 0.9454]], "relaxed_in": "r²SCAN", "starting_structure": "a calculated one from the Materials Project"}, "ground_state": {"method": "r²SCAN", "program": "our DFT code", "energy_above_hull_meV_per_atom": 0, "magnetic_order_without_4f_moments": "ferromagnetic", "kind_of_order_is_decided_in_this_method": false}, "notes_on_the_results": {"notes": ["The plasma frequency is 1.90 eV along a, 1.89 along c and 1.88 along b, with a root mean square of 1.89.", "The resistivity times λ is 29.8 × 10⁻¹⁶ Ω m² along b, 29.9 along c and 31.1 along a, with a harmonic mean of 30.3.", "The mean plasma frequency is 1.36 eV for the majority spin and 1.31 eV for the minority spin, which add in squares. In these sums the two spins have 0.50 and 0.44 states per eV and atom, with root-mean-square velocities of 2.02 and 2.06 × 10⁵ m/s. With one relaxation time, the current's spin polarisation is 4%, in favour of the majority spin.", "The remaining notes are on the crystal's structure and ground state.", "DFT often gives a metal weak moments, outside its 4f shells, that the real one lacks, so this one's may not be real. In the real crystal, ordered 4f spins can induce such weak moments, and set their order."]}, "run_times": {"this_property": ["Our DFT code, r²SCAN single point with band energies, 12 runs (16 atoms, 200 k-points, spin-polarised): from 70 s (bands at 42 k-points) to 2.8 min (bands at 467 k-points) on 16 vCPUs (AMD EPYC), summing to 24 min.", "BoltzTraP2, band interpolation and Boltzmann transport, 5 runs (16 atoms, 22 bands): from 4 s (42 irreducible k-points) to 17 s (1,400 irreducible k-points) on 4 vCPUs (AMD EPYC), summing to 35 s.", "Together these used 6.5 vCPU-hours."]}}